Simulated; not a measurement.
{"series": "Ions by the loss of H from NHBrₙ, in the gas", "what_changes": "the number of Br ligands, n", "about": "These values are gathered from the members' own records, and the series may have further members that aren't given here. A pair of members is compared in the methods that have both. The methods disagree on it if two put it in opposite orders, each by more than any stated margin, and it's otherwise too close to tell if one is within that margin. Signs are counted likewise. A percentage is null where the mean size is within the margin. Agreement between methods doesn't show that they're right.", "quantities": [{"quantity": "the threshold at 0 K of dissociative attachment, with the electron on what is lost, in eV", "methods_and_checks": ["A threshold is the least energy that an electron has to bring for the parts at rest, with no barrier or resonance calculated, and a negative one means that the step gives out energy. Single points in PySCF, in a triple-zeta basis with diffuse functions (quadruple zeta for CCSD(T)), on ωB97X-D3(BJ) structures, with a shared spin–orbit shift and, unless the value is vertical, zero-point energy. A member may never have been made. Each ion has the lowest form that any start reached. Other isomers weren't searched for, and may lie lower. Thresholds of attachment aren't checked against measurements."], "members": [{"member": "e⁻ + NH → N + H⁻", "ωB97M-V": 2.69, "PBE0-D3(BJ)": 2.89, "r²SCAN-D4": 2.75, "B2GP-PLYP-D3(BJ)": 2.84, "CCSD(T)": 2.61}, {"member": "e⁻ + NHBr → NBr + H⁻", "ωB97M-V": 2.67, "PBE0-D3(BJ)": 2.76, "r²SCAN-D4": 2.62, "B2GP-PLYP-D3(BJ)": 2.83, "CCSD(T)": 2.68}, {"member": "e⁻ + NHBr2 → NBr2 + H⁻", "ωB97M-V": 2.77, "PBE0-D3(BJ)": 2.73, "r²SCAN-D4": 2.52, "B2GP-PLYP-D3(BJ)": 2.92, "CCSD(T)": 2.78}], "agreement": {"margin": 0.05, "all methods": {"on_each_member's_sign": {"agree": 3, "disagree": 0}, "on_each_pair's_order": {"agree": 0, "disagree": 3}}, "PBE0-D3(BJ) against ωB97M-V": {"on_each_member's_sign": {"agree": 3, "disagree": 0}, "on_each_pair's_order": {"agree": 0, "disagree": 1, "too_close_to_tell": 2}, "mean_difference": 0.0833, "mean_absolute_difference_as_percent_of_the_mean_size": 4.1, "mean_absolute_difference_in_changes_between_members_as_percent_of_their_mean_size": 240.0}, "r²SCAN-D4 against ωB97M-V": {"on_each_member's_sign": {"agree": 3, "disagree": 0}, "on_each_pair's_order": {"agree": 0, "disagree": 2, "too_close_to_tell": 1}, "mean_difference": -0.08, "mean_absolute_difference_as_percent_of_the_mean_size": 4.4, "mean_absolute_difference_in_changes_between_members_as_percent_of_their_mean_size": 310.0}, "B2GP-PLYP-D3(BJ) against ωB97M-V": {"on_each_member's_sign": {"agree": 3, "disagree": 0}, "on_each_pair's_order": {"agree": 2, "disagree": 0, "too_close_to_tell": 1}, "mean_difference": 0.153, "mean_absolute_difference_as_percent_of_the_mean_size": 5.7, "mean_absolute_difference_in_changes_between_members_as_percent_of_their_mean_size": 10.0}, "CCSD(T) against ωB97M-V": {"on_each_member's_sign": {"agree": 3, "disagree": 0}, "on_each_pair's_order": {"agree": 2, "disagree": 0, "too_close_to_tell": 1}, "mean_difference": -0.02, "mean_absolute_difference_as_percent_of_the_mean_size": 1.2, "mean_absolute_difference_in_changes_between_members_as_percent_of_their_mean_size": 90.0}}}, {"quantity": "the threshold at 0 K of dissociative ionisation, in eV", "methods_and_checks": ["A threshold is the least energy that an electron has to bring for the parts at rest, with no barrier or resonance calculated, and a negative one means that the step gives out energy. Single points in PySCF, in a triple-zeta basis with diffuse functions (quadruple zeta for CCSD(T)), on ωB97X-D3(BJ) structures, with a shared spin–orbit shift and, unless the value is vertical, zero-point energy. A member may never have been made. Each ion has the lowest form that any start reached. Other isomers weren't searched for, and may lie lower. The check that follows covers only the members that are marked as within it. On 16 measured thresholds of dissociative ionisation (of halomethanes, three hydrides and three carbonyls), ωB97M-V is off by a mean of 0.25 eV (2.1%), which passes the limit of 3% that was set beforehand, as do its trends."], "members": [{"member": "e⁻ + NH → N⁺ + H + 2 e⁻", "ωB97M-V": 17.98, "PBE0-D3(BJ)": 18.16, "r²SCAN-D4": 18.22, "B2GP-PLYP-D3(BJ)": 17.85, "CCSD(T)": 17.83}, {"member": "e⁻ + NHBr → NBr⁺ + H + 2 e⁻", "note": "In the reference determinant of B2GP-PLYP-D3(BJ), NBr⁺ is a mixture of spins (⟨S²⟩ is 1.01, against 0.75 for a pure doublet), which makes B2GP-PLYP-D3(BJ) less sure.", "ωB97M-V": 13.91, "PBE0-D3(BJ)": 13.95, "r²SCAN-D4": 13.92, "B2GP-PLYP-D3(BJ)": 13.95, "CCSD(T)": 13.75}, {"member": "e⁻ + NHBr2 → NBr2⁺ + H + 2 e⁻", "ωB97M-V": 13.12, "PBE0-D3(BJ)": 12.94, "r²SCAN-D4": 12.76, "B2GP-PLYP-D3(BJ)": 12.9, "CCSD(T)": 13.02}], "agreement": {"margin": 0.05, "all methods": {"on_each_member's_sign": {"agree": 3, "disagree": 0}, "on_each_pair's_order": {"agree": 3, "disagree": 0}}, "PBE0-D3(BJ) against ωB97M-V": {"on_each_member's_sign": {"agree": 3, "disagree": 0}, "on_each_pair's_order": {"agree": 3, "disagree": 0}, "mean_difference": 0.0133, "mean_absolute_difference_as_percent_of_the_mean_size": 0.9, "mean_absolute_difference_in_changes_between_members_as_percent_of_their_mean_size": 7.4}, "r²SCAN-D4 against ωB97M-V": {"on_each_member's_sign": {"agree": 3, "disagree": 0}, "on_each_pair's_order": {"agree": 3, "disagree": 0}, "mean_difference": -0.0367, "mean_absolute_difference_as_percent_of_the_mean_size": 1.4, "mean_absolute_difference_in_changes_between_members_as_percent_of_their_mean_size": 12.3}, "B2GP-PLYP-D3(BJ) against ωB97M-V": {"on_each_member's_sign": {"agree": 3, "disagree": 0}, "on_each_pair's_order": {"agree": 3, "disagree": 0}, "mean_difference": -0.103, "mean_absolute_difference_as_percent_of_the_mean_size": 0.9, "mean_absolute_difference_in_changes_between_members_as_percent_of_their_mean_size": 5.3}, "CCSD(T) against ωB97M-V": {"on_each_member's_sign": {"agree": 3, "disagree": 0}, "on_each_pair's_order": {"agree": 3, "disagree": 0}, "mean_difference": -0.137, "mean_absolute_difference_as_percent_of_the_mean_size": 0.9, "mean_absolute_difference_in_changes_between_members_as_percent_of_their_mean_size": 1.2}}}, {"quantity": "the threshold at 0 K of dissociative attachment, with the electron on what remains, in eV", "methods_and_checks": ["A threshold is the least energy that an electron has to bring for the parts at rest, with no barrier or resonance calculated, and a negative one means that the step gives out energy. Single points in PySCF, in a triple-zeta basis with diffuse functions (quadruple zeta for CCSD(T)), on ωB97X-D3(BJ) structures, with a shared spin–orbit shift and, unless the value is vertical, zero-point energy. A member may never have been made. Each ion has the lowest form that any start reached. Other isomers weren't searched for, and may lie lower. Thresholds of attachment aren't checked against measurements."], "members": [{"member": "e⁻ + NHBr → NBr⁻ (as loosely held pieces) + H", "note": "NBr⁻ has 1 stretched or broken N–Br bond (2.95 Å). Without the long bond, its pieces are N (Hirshfeld charge -0.15) and Br (Hirshfeld charge -0.85). So this value isn't comparable with an intact ion's.", "ωB97M-V": 2.18, "PBE0-D3(BJ)": 2.25, "r²SCAN-D4": 2.15, "B2GP-PLYP-D3(BJ)": 2.06, "CCSD(T)": 2.08}, {"member": "e⁻ + NHBr2 → NBr2⁻ (as loosely held pieces) + H", "note": "NBr2⁻ has 1 stretched or broken N–Br bond (4.89 Å). Without the long bond, its pieces are NBr (Hirshfeld charge -0.16) and Br (Hirshfeld charge -0.83). So this value isn't comparable with an intact ion's.", "ωB97M-V": 1.22, "PBE0-D3(BJ)": 1.05, "r²SCAN-D4": 0.86, "B2GP-PLYP-D3(BJ)": 1.12, "CCSD(T)": 1.2}], "agreement": {"margin": 0.05, "all methods": {"on_each_member's_sign": {"agree": 2, "disagree": 0}, "on_each_pair's_order": {"agree": 1, "disagree": 0}}, "PBE0-D3(BJ) against ωB97M-V": {"on_each_member's_sign": {"agree": 2, "disagree": 0}, "on_each_pair's_order": {"agree": 1, "disagree": 0}, "mean_difference": -0.05, "mean_absolute_difference_as_percent_of_the_mean_size": 7.1, "mean_absolute_difference_in_changes_between_members_as_percent_of_their_mean_size": 25.0}, "r²SCAN-D4 against ωB97M-V": {"on_each_member's_sign": {"agree": 2, "disagree": 0}, "on_each_pair's_order": {"agree": 1, "disagree": 0}, "mean_difference": -0.195, "mean_absolute_difference_as_percent_of_the_mean_size": 11.5, "mean_absolute_difference_in_changes_between_members_as_percent_of_their_mean_size": 34.4}, "B2GP-PLYP-D3(BJ) against ωB97M-V": {"on_each_member's_sign": {"agree": 2, "disagree": 0}, "on_each_pair's_order": {"agree": 1, "disagree": 0}, "mean_difference": -0.11, "mean_absolute_difference_as_percent_of_the_mean_size": 6.5, "mean_absolute_difference_in_changes_between_members_as_percent_of_their_mean_size": 2.1}, "CCSD(T) against ωB97M-V": {"on_each_member's_sign": {"agree": 2, "disagree": 0}, "on_each_pair's_order": {"agree": 1, "disagree": 0}, "mean_difference": -0.06, "mean_absolute_difference_as_percent_of_the_mean_size": 3.5, "mean_absolute_difference_in_changes_between_members_as_percent_of_their_mean_size": 8.3}}}]}